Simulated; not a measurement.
{"formula": "K2NaCu2Cl6", "space_group": "C2/m", "property": "relaxed structure and formation energy", "method": {"name": "r²SCAN+U+rVV10 (U = 3 eV on Cu)", "program": "dft", "known_error": "On oxides, oxysalts and halides of mono- and divalent Cu in our tests, each left out of the fit of its elements' energies, it missed measured formation enthalpies by 0.02 eV per atom on average. Its competing phases and elements may have used any of our builds. Put on one zero, their energies agreed within 0.13 meV per atom in nine of ten, but about one magnetic run in fifty ended in another state."}, "notes": ["A learned potential took the relaxation's first steps, and DFT finished it. No distortion of lower symmetry was looked for, except any that an order of spins or orbitals brings, so the crystal may be unstable against one.", "The hull is built from a list of measured and predicted phases of these elements, in the same method. Most of those were relaxed by a learned potential and then loosely by DFT, which in a few left the potential's cell as it was.", "The energies of the metals with a U, and of O₂, F₂ and Cl₂, each have a shift that is fitted to measured formation enthalpies.", "The states at the Fermi level are averaged over about 0.1 eV.", "A label such as Cl1 counts that element's sites, in the structure's order.", "The formation energy is relative to bcc K, bcc Na, Cu's fitted energy and Cl₂'s fitted energy.", "Our list of phases has no other structure of this formula, so none was compared.", "r²SCAN+U+rVV10 can choose the wrong magnetic order, or give one to a crystal that really has none."], "caution": "Some of these results are doubtful; see the notes after them.", "values": {"formation_energy_eV_per_atom": -1.473, "energy_above_hull_meV_per_atom": 74, "band_gap_eV": 0.0, "states_at_fermi_level_per_eV_per_atom": 0.45, "unenhanced_sommerfeld_coefficient_mJ_per_K2_per_mol_of_atoms": 1.05, "density_g_per_cm3": 2.58, "volume_Å3_per_atom": 25.77, "magnetic_order": "ferromagnetic", "kind_of_order_is_decided_in_this_method": false, "net_moment_μB_per_formula_unit": 1.0, "dimensions_of_bonding": 3, "is_polar": false, "nearest_neighbours_Å": {"Cu–Cl": 2.18, "Na–Cl": 2.73, "K–Cl": 3.1}, "neighbours": {"K": "9 Cl (5 at 3.10 to 3.24 and 4 at 3.64 to 3.92 Å) and 1 Cu at 3.86 Å [1 more Cl at 4.34 Å]", "Na": "6 Cl (4 at 2.73 and 2 at 2.76 Å) [NaCl₆ octahedron, angles 79 to 101°]", "Cu": "3 Cl (1 at 2.18 and 2 at 2.20 Å) and 1 Cu at 2.87 Å [CuCl₃, with angles of 104 and 126°]", "Cl1": "1 Cu at 2.18 Å, 1 Na at 2.76 Å and 3 K (1 at 3.10 and 2 at 3.64 Å)", "Cl2": "1 Cu at 2.20 Å, 1 Na at 2.73 Å and 3 K (1 at 3.12, 1 at 3.24 and 1 at 3.92 Å)"}, "lowest_mixture_of_other_formulas": [{"formula": "KCuCl3", "space_group": "P2_1/c", "share_of_atoms": 0.455, "formation_energy_eV_per_atom": -1.373, "structure_is_from": "the Materials Project"}, {"formula": "K2CuCl3", "space_group": "Pnma", "share_of_atoms": 0.273, "formation_energy_eV_per_atom": -1.749, "structure_is_from": "the Materials Project"}, {"formula": "NaCl", "space_group": "Fm-3m", "share_of_atoms": 0.182, "formation_energy_eV_per_atom": -2.091, "structure_is_from": "the Materials Project"}, {"formula": "CuCl", "space_group": "F-43m", "share_of_atoms": 0.091, "formation_energy_eV_per_atom": -0.718, "structure_is_from": "the Materials Project"}], "energy_above_that_mixture_meV_per_atom": 74}, "structure": {"cell": {"a": 12.481, "b": 6.951, "c": 7.424, "beta": 118.34}, "sites": [["K", "4i", 0.2236, 0, 0.7003], ["Na", "2a", 0, 0, 0], ["Cu", "4i", 0.4459, 0, 0.2808], ["Cl", "4i", 0.248, 0, 0.1363], ["Cl", "8j", 0.0623, 0.2503, 0.3172]], "relaxed_in": "r²SCAN+U+rVV10 (U = 3 eV on Cu)", "before_relaxation": {"source": "a calculated one from the Alexandria database", "space_group": "C2/m", "cell": {"a": 12.604, "b": 7.139, "c": 7.869, "beta": 117.85}, "sites": [["K", "4i", 0.2131, 0, 0.6857], ["Na", "2a", 0, 0, 0], ["Cu", "4i", 0.447, 0, 0.2484], ["Cl", "4i", 0.2519, 0, 0.114], ["Cl", "8j", 0.0644, 0.2514, 0.3078]]}}, "notes_on_the_results": {"notes": ["Through its 6 Cl, Na shares corners with 6 Cu. Through its 3 Cl, Cu shares corners with 3 Na. That count leaves out K.", "The magnetic order is undecided, since the lowest states are too close to rank with confidence.", "Occupations of the d shells' natural orbitals, out of 1 for each spin, with U = 3 eV on Cu: Cu, majority 1.00 × 2, 0.99 × 2, 0.98 and minority 1.00 × 2, 0.99, 0.98, 0.72.", "The electrons with a U may settle in several states, and this is the lowest that a search found in this cell.", "Its Fermi level lies about 0.2 eV above a gap of about 0.5 eV, with 1 electron between them for every 11 atoms, and about 0.3 eV below a gap of about 3.4 eV, with 1 hole between them for every 11 atoms.", "The crystal comes out as a metal with its U, which suits insulators: a U favours moments, and an order of charges or orbitals that would open a gap can be missed."]}, "run_times": {"relaxation_and_ground_state": ["The learned potential PET-MAD, first guess at the structure, which DFT may not use (11 atoms): 11 s on 4 vCPUs (AMD EPYC).", "r²SCAN+U+rVV10 single point, 5 runs (11 atoms): from 16 s to 25 s (both of those: 3×3×3 k-mesh, spin-polarised, light settings) on 4 vCPUs (Intel Xeon), summing to 1.7 min.", "r²SCAN+U+rVV10 single point, 20 runs (spin-polarised): from 9 s (11 atoms, 72 k-points, light settings) to 69 s (44 atoms, 32 k-points, light settings) on 16 vCPUs, summing to 6.7 min.", "r²SCAN+U+rVV10 search for the lowest filling of the orbitals, 2 runs (11 atoms, spin-polarised, light settings): 43 s (12 k-points) and 84 s (2×2×2 k-mesh) on 4 vCPUs (Intel Xeon).", "r²SCAN+U+rVV10 relaxation (11 atoms, 135 k-points, spin-polarised, 6 steps): 28 s on 16 vCPUs (Intel Xeon).", "r²SCAN+U+rVV10 single point with band energies, 3 runs (11 atoms, 336 k-points, spin-polarised): from 30 s (bands at 21 k-points) to 67 s (bands at 229 k-points) on 16 vCPUs (Intel Xeon), summing to 2.3 min.", "Together these used 2.8 vCPU-hours."]}}